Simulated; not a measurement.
{"formula": "KPbNpCl6", "space_group": "P-31c", "property": "relaxed structure and formation energy", "method": {"name": "r²SCAN+U (U = 1 eV on Np)", "program": "dft", "known_error": "On 18 oxides and halides of Np and Pu in our tests, each left out of the fit of its elements' energies, it missed measured formation enthalpies by 0.04 eV per atom on average, but, partly against estimated enthalpies, it put some halides 0.05 to 0.27 too low."}, "notes": ["A learned potential took the relaxation's first steps, and DFT finished it. No distortion of lower symmetry was looked for, except any that an order of spins or orbitals brings, so the crystal may be unstable against one.", "The values with spin–orbit coupling rest on a further run, with no atom moved and the spins started along c. All the others leave it out. Without spin–orbit coupling, the formation energy of a compound of Pb or Bi is probably too low.", "The hull is built from a list of measured and predicted phases of these elements, in the same method. Most of those were relaxed by a learned potential and then loosely by DFT, which in a few left the potential's cell as it was.", "The energies of the metals with a U, and of O₂, F₂ and Cl₂, each have a shift that is fitted to measured formation enthalpies.", "In our tests on halides, partly against estimated enthalpies, the method favoured trivalent Np too much, by up to 0.25 eV per atom, which bears on the energy above the hull.", "The formation energy is relative to bcc K, fcc Pb, Np's fitted energy and Cl₂'s fitted energy.", "Our list of phases has no other structure of this formula, so none was compared.", "The moments on neptunium are the spins alone, without the orbital moment, which opposes the spin and is usually as large or larger. The real moments on neptunium, and their order, may be quite different, or they may vanish.", "Neptunium has no stable isotope, so this crystal is radioactive.", "The formation energy isn't corrected for spin–orbit coupling.", "In our tests on NpO₂ and PuO₂, the gap in r²SCAN+U was 0.9 to 1.4 eV too narrow (against the measured gaps in McCleskey et al., J. Appl. Phys. 113, 013515, 2013).", "With spin–orbit coupling a gap in r²SCAN+U is usually too narrow, so it needn't be nearer the real one than the gap without.", "r²SCAN+U can choose the wrong magnetic order, or give one to a crystal that really has none."], "caution": "Some of these results are doubtful; see the notes after them.", "values": {"formation_energy_eV_per_atom": -2.017, "energy_above_hull_meV_per_atom": 52, "band_gap_eV": 2.83, "gap_is_direct": true, "least_direct_gap_eV": 2.83, "density_g_per_cm3": 3.73, "volume_Å3_per_atom": 34.38, "magnetic_order": "ferromagnetic", "kind_of_order_is_decided_in_this_method": false, "net_moment_μB_per_formula_unit": 4.0, "band_gap_with_spin_orbit_eV": 2.26, "dimensions_of_bonding": 3, "is_polar": false, "nearest_neighbours_Å": {"Np–Cl": 2.76, "Pb–Cl": 2.9, "K–Cl": 3.18}, "neighbours": {"K": "6 Cl at 3.18 Å [KCl₆ octahedron, angles 87 to 93°]", "Pb": "6 Cl at 2.90 Å [PbCl₆ octahedron, angles 80 to 94°]", "Np": "6 Cl at 2.76 Å [NpCl₆ octahedron, angles 85 to 93°]", "Cl": "1 Np at 2.76 Å, 1 Pb at 2.90 Å and 1 K at 3.18 Å"}, "lowest_mixture_of_other_formulas": [{"formula": "K2NpCl5", "space_group": "Pnma", "share_of_atoms": 0.444, "formation_energy_eV_per_atom": -2.386, "structure_is_by_analogy": true}, {"formula": "PbCl2", "space_group": "Pnma", "share_of_atoms": 0.333, "formation_energy_eV_per_atom": -1.383, "structure_is_from": "the Materials Project"}, {"formula": "NpCl3", "space_group": "P6_3/m", "share_of_atoms": 0.222, "formation_energy_eV_per_atom": -2.461, "structure_is_from": "the Materials Project"}], "energy_above_that_mixture_meV_per_atom": 52}, "structure": {"cell": {"a": 7.375, "c": 13.141}, "sites": [["K", "2b", 0, 0, 0], ["Pb", "2c", "1/3", "2/3", 0.25], ["Np", "2d", "2/3", "1/3", 0.25], ["Cl", "12i", 0.0145, 0.3691, 0.6309]], "relaxed_in": "r²SCAN+U (U = 1 eV on Np)", "before_relaxation": {"source": "a calculated one from the Alexandria database", "space_group": "P-31c", "cell": {"a": 7.44, "c": 13.317}, "sites": [["K", "2b", 0, 0, 0], ["Pb", "2c", "1/3", "2/3", 0.25], ["Np", "2d", "2/3", "1/3", 0.25], ["Cl", "12i", 0.018, 0.3701, 0.6352]]}}, "notes_on_the_results": {"notes": ["Through its 6 Cl, Pb shares edges with 3 Np. Through its 6 Cl, Np shares edges with 3 Pb. That count leaves out K.", "The magnetic order is undecided, since the lowest states are too close to rank with confidence. The spins lie 7.4 Å or more apart and hardly couple, so they would be paramagnetic at all but the lowest temperatures.", "Occupations of the f shells' natural orbitals, out of 1 for each spin, with U = 1 eV on Np: Np, majority 1.00 × 4, 0.04 × 2, 0.01 and minority 0.03 × 3, 0.01 × 3, 0.00. These 5f orbitals are found without spin–orbit coupling, which would mix them, so the real states are combinations of them.", "The electrons with a U may settle in several states, and this is the lowest that a search found in this cell.", "The band gap is direct, at Γ. Both edges of the gap belong to the majority spin."]}, "run_times": {"relaxation_and_ground_state": ["The learned potential PET-OMat, first guess at the structure, which DFT may not use (18 atoms): 7 s on 4 vCPUs (AMD EPYC).", "r²SCAN+U single point, 7 runs (18 atoms, spin-polarised): from 26 s (12 k-points, light settings) to 2.1 min (18 k-points) on 4 vCPUs (Intel Xeon), summing to 6.5 min.", "r²SCAN+U single point, 6 runs (spin-polarised): from 17 s (36 atoms, 6 k-points, light settings) to 62 s (36 atoms, 16 k-points, light settings) on 16 vCPUs (Intel Xeon), summing to 3.4 min.", "r²SCAN+U search for the lowest filling of the orbitals, 2 runs (18 atoms, 2×2×2 k-mesh, spin-polarised, light settings): 42 to 46 s each on 4 vCPUs (Intel Xeon).", "r²SCAN+U relaxation (18 atoms, 18 k-points, spin-polarised, 7 steps): 74 s on 16 vCPUs (Intel Xeon).", "r²SCAN+U single point with band energies, 3 runs (18 atoms, spin-polarised): from 20 s (12 k-points, bands at 10 k-points) to 36 s (75 k-points, bands at 25 k-points) on 16 vCPUs (Intel Xeon), summing to 89 s.", "r²SCAN+U+SOC single point with band energies, 2 runs (18 atoms, 12 k-points): 2.4 min (bands at 10 k-points) and 17 min (with a search for the band edges over many further k-points) on 16 vCPUs (Intel Xeon).", "Together these used 7.2 vCPU-hours."]}}